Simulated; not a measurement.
{"formula": "Ba2Au2Ge", "space_group": "C2/m", "property": "optical response and colour of a metal", "method": {"name": "r²SCAN", "program": "dft", "known_error": "In our tests on 21 metals, its reflectance near 633 nm missed the measured one by 4 percentage points in the median, but by 19 to 28 in copper, TiN and AuAl₂, and in an earlier test by 38 in VN."}, "notes": ["The spectrum is that of independent particles, without local fields or spin–orbit coupling. The free electrons' damping isn't calculated, but taken as 0.1 eV. The transitions between bands are smeared by 0.1 eV, and their lifetimes, which would smooth peaks and dips, are left out.", "A reflectance is a flat surface's at normal incidence, and the colour is that of its mirror reflection in daylight. They and ε are means over polarisations. The film is free-standing and has that mean ε, and the sunlight is AM1.5G. The sphere is far smaller than the wavelength, and a value for a range is a mean over photon energy.", "r²SCAN puts the filled d bands of Au too high, so any transitions from them begin too low, in a true metal by some tenths of an eV.", "The lowest plasmon is taken as the first energy at which ε₁ rises through zero with an ε₂ under 2, or under 5 if that zero is sharp. The strongest peak of energy loss can lie far higher."], "values": {"unscreened_plasma_energy_of_free_electrons_eV": 2.09, "least_unscreened_plasma_energy_over_polarisations_eV": 1.04, "polarisation_of_plasmon_and_onset": "in the direction in which the crystal conducts best", "lowest_plasmon_eV": 2.83, "interband_onset_eV": null, "width_of_clear_window_above_plasmon_eV": 0.0, "reflectance_percent": {"450 nm": 36, "550 nm": 49, "633 nm": 52, "650 nm": 52}, "permittivity_at_633_nm": {"ε1": -3.3, "ε2": 13}, "interband_ε2": {"0.5 eV": 32, "0.75 eV": 34, "1 eV": 22, "1.25 eV": 23, "1.5 eV": 20, "2 eV": 12, "3 eV": 4.8, "5 eV": 6.1}, "plasmonic_quality_−ε1/ε2_at_633_nm": 0.25, "colour_CIELAB": {"L*": 75, "a*": -4, "b*": 15, "C*": 15}, "sunlight_absorbed_by_an_opaque_piece_percent": 50, "daylight_through_a_10_nm_film_percent": 41, "width_of_hyperbolic_range_eV": 0.0, "absorption_of_a_small_sphere_in_water_um2_per_um3": {"400 to 700 nm": 28, "700 to 1350 nm": 6.4}, "mean_interband_ε2_from_800_to_2500_nm": 26}, "structure": {"cell": {"a": 12.234, "b": 4.536, "c": 12.269, "beta": 115.02}, "sites": [["Ba", "4i", 0.0941, 0, 0.3978], ["Ba", "4i", 0.2998, 0, 0.8659], ["Au", "4i", 0.0335, 0, 0.903], ["Au", "4i", 0.3722, 0, 0.3729], ["Ge", "4i", 0.4375, 0, 0.1793]], "relaxed_in": "r²SCAN", "starting_structure": "a calculated one from the Alexandria database"}, "ground_state": {"method": "r²SCAN", "program": "dft", "energy_above_hull_meV_per_atom": 46, "magnetic_order": "none"}, "notes_on_the_results": {"notes": ["The free electrons' plasma energy is 2.09 eV (2.9 along b, 2.0 at 6° from c and 1.0 nearly perpendicular to the bc plane). The plasmon is given for light polarised in the direction in which the crystal conducts best. That polarisation's ε₁ first rises through zero at 0.89 eV, but with an ε₂ of 25 that is too damped to count as a plasmon. The lowest zero that is sharp, or has little loss, is the plasmon at 2.83 eV.", "Up to 8 eV, the mean ε₂ of the transitions between bands has a local peak of 7.3 at 3.8 eV. For light polarised in the direction in which the crystal conducts best, the ε₂ of the transitions between bands is already over 1 at 0.3 eV, the lowest energy that is looked at, so no onset is given. It is over 1 at the plasmon, so no clear window, in which it would stay under 1, opens there.", "At 633 nm, by axis, ε is −6.2 + 14i along c, −5.0 + 14i along b and 1.4 + 11i perpendicular to the bc plane. Depending on the polarisation, the reflectance runs from 41 to 58%, a contrast of 18 points by the unrounded values.", "Between 0.5 and 5 eV, a small sphere of it in water absorbs with its most prominent peak at 2.74 eV, where its cross-section for each volume is 45 μm² per μm³ and ε is −1.6 + 4.2i for the polarisation that absorbs most. By 5 eV that cross-section has risen further, to 62. The sphere's plasmon needs ε₁ near −3.5 and a small ε₂.", "From 1.33 eV to 3.12 eV, ε₁ is negative for one polarisation and positive for another, and that is the widest of several such stretches. But to count as hyperbolic it has to be larger in size than ε₂ in both, and no such range is 0.05 eV wide. Within that stretch it comes nearest at 2.77 eV, where ε is −2.9 + 5.4i at 8° from c and 2.2 + 4.3i nearly perpendicular to the bc plane."]}, "run_times": {"this_property": ["r²SCAN single point with independent-particle optics (10 atoms, 240 k-points, 176 bands, k·p interpolation between the k-points): 77 s on 16 vCPUs (AMD EPYC)."]}}